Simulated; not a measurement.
{"step": "Al(CH3)2Cl* → Al(CH3)2* + Cl*", "covered_by": "Al*, 24 in the cell, or 17.2 a nm²", "face": "Al₃Ta(110)", "about": "Part of a network of reactions for the thermal atomic layer deposition of Al3Ta on itself. The slab was cut from the crystal at rev-vdW-DF2's lattice (a = 3.846, c = 8.550 Å), and is 8.1 Å thick, with its lowest 57% of atoms held and Al outermost. In rev-vdW-DF2 it had the lowest surface energy of 23 endings of 9 low-index faces that aren't polar, each in its smallest cell, at chemical potentials midway between those of the film's equilibria with its two neighbouring solids. In rev-vdW-DF2's tests of this slab with Cl, CO and an adatom, a finer k-mesh than the energies' moved an energy of adsorption by up to 0.01 eV (0.7%), a wider cell (where the site was the same) by 0.01 eV (0.6%), and more held layers by 0.04 eV (2.3%), where the percentages are of those energies' mean size.", "method": "Plane-wave PAW DFT in our DFT code. rev-vdW-DF2 made the structures and vibrations, from starts that learned potentials proposed, and r²SCAN+rVV10, optB88-vdW and RPBE are single points on those structures. optB88-vdW is close kin to rev-vdW-DF2, so their agreement shows little. RPBE has no dispersion, so it binds large fragments too weakly, to the slab and to each other. A star marks what is adsorbed. Energies are electronic, with no zero-point energy unless they say so. PET-MAD ran with D3 dispersion. The slab is Al66Ta18, with its lowest 48 atoms held, in a cell of 1.40 nm² by 27.5 Å, with a dipole correction. Its k-mesh is 2×2 shifted for structures and 3×3 for energies, which are extrapolated from a Gaussian smearing of 0.2 eV. Each energy had a search for lower electronic states. rev-vdW-DF2's also tested for a magnet, and the other methods have spin only where it found one. In a bond or a structure the slab's atoms are marked (s) and the layer's (l), and z is from the slab's highest atom under the layer alone. Atoms count as bonded within 1.22 times the sum of their covalent radii plus 0.1 Å, and hollows of different stacking aren't told apart. Wavenumbers are with the slab held still, so by the reduced mass the stretch of a bond to one of its atoms is too low, by up to about half where that atom is much the lighter. The layer is held still too, so the stretch of a heavy atom's bond to one of its light atoms can be several times too low. The layer serves as the surface. Its atoms stay near their places in the lowest arrangement found in which all touch the slab, and none of the slab's moves by over about 1.8 Å. Each energy is taken against that layer alone. Whatever the equation names is added to the whole layer. Whether such a layer would form, or last at a process's temperature, isn't tested here. Each reactant and product is at its lowest found, in a cell of its own with the whole layer.", "the_layer_alone_in_rev-vdW-DF2": {"copies_by_their_bonds": {"Al to 1 Al": 12, "Al to 5 Al": 6, "Al to 4 Al and 1 Ta": 6}, "contacts_of_bonding_length_between_copies": {"Al–Al": 72}}, "search": "The learned potential PET-MAD began 18 scans and 40 guesses with the bonds half made, and refined the lowest. DFT tried 4 of its lowest paths, and a lower one may exist. Moves between sites are taken to be faster than the step.", "known_errors": ["Against 15 barriers of small molecules on Ru, Rh, Ir and NiAl, derived from measurements (three are those of functionals that match molecular beams, one of them RPBE), the mean absolute error was 0.41 eV (46% of the mean size) in rev-vdW-DF2, 0.50 (55%) in r²SCAN+rVV10, 0.35 (39%) in optB88-vdW and 0.16 (18%) in RPBE. On average rev-vdW-DF2 put the 7 from the gas 0.56 eV (77%) too low, the 5 splittings on the surface 0.29 eV (31%) too low and the 3 recombinations 0.28 eV (22%) too high. In rev-vdW-DF2, 29 differences between them of over 0.2 eV (0.87 on average) were 58% off, and 86% had the right sign. So rev-vdW-DF2 missed our pass mark (0.2 eV and 25%, with differences under 50% off and 85% right in sign). RPBE met it. Trends between faces are barely tested. No measured case had a halogen, a precursor or a large ligand, or was on Mo or a silicide.", "In all 26 whole reactions that were checked against tabulated enthalpies (of metal halides, carbonyls and RuO₄), all four methods put the way from the gaseous precursor to the film too far uphill, by a mean 1.6 to 1.9 eV a molecule (47% to 57% of the mean size). Their spread doesn't show this error, and how it's shared among the steps is unknown.", "That check is of clean faces. Among spectators only two values were checked, water's binding among O on Ru and CO's barrier to burning among O on Rh (with 0.44 of a layer, against the measured 0.5), and the mean absolute error was 0.18 eV (20% of the mean size) in rev-vdW-DF2, 0.33 (37%) in r²SCAN+rVV10, 0.18 (21%) in optB88-vdW and 0.27 (30%) in RPBE. These are too few for a pass.", "A lower arrangement may exist. A fragment that is no step's reactant has seldom had such a start.", "Of 161 random states and tops on covered faces, a search twice as long from another seed found one lower by over 0.1 eV for 29 (18%), by 1.12 eV at most, and only a higher one for 25. It found one for 1 of the 2 that had none.", "In 14 random cases with no spin in the narrower cells, VASP's r²SCAN+rVV10 gave the saddles' heights over their two ends within 0.008 eV of this program's on average (1.0% of their mean size), and 0.04 eV at worst."], "outcome": "The top is a saddle that was converged on DFT's forces, with a negative curvature along its mode. DFT relaxations from its two sides gave the structures before and after it. Those could stop at 0.05 eV/Å, so either may be a shelf and no true minimum.", "top_above_the_reactants_eV": {"covered": {"rev-vdW-DF2": 0.18, "r²SCAN+rVV10": 0.22, "optB88-vdW": 0.23, "RPBE": 0.26, "range": "0.08 eV, 36% of their mean size (0.05 eV without RPBE)"}, "clean": {"r²SCAN+rVV10": 0.62, "optB88-vdW": 0.59, "RPBE": 0.52}}, "top_above_the_free_molecule_eV": {"covered": {"rev-vdW-DF2": -0.74, "r²SCAN+rVV10": -0.69, "optB88-vdW": -0.79, "RPBE": 0.08, "range": "0.87 eV, 151% of their mean size (0.10 eV without RPBE)", "signs": "differ, but only by RPBE's"}, "clean": {"r²SCAN+rVV10": -1.07, "optB88-vdW": -0.89, "RPBE": -0.11}}, "top_above_the_products_eV": {"covered": {"rev-vdW-DF2": 0.2, "r²SCAN+rVV10": 0.45, "optB88-vdW": 0.12, "RPBE": 0.2, "range": "0.33 eV, 136% of their mean size (0.33 eV without RPBE)"}, "clean": {"r²SCAN+rVV10": 0.08, "optB88-vdW": 0.18}}, "reaction_energy_eV": {"covered": {"rev-vdW-DF2": -0.02, "r²SCAN+rVV10": -0.22, "optB88-vdW": 0.11, "RPBE": 0.06, "range": "0.33 eV, 322% of their mean size (0.33 eV without RPBE)", "signs": "differ"}, "clean": {"rev-vdW-DF2": 0.43, "r²SCAN+rVV10": 0.54, "optB88-vdW": 0.41, "RPBE": 0.31}}, "rise_of_the_top_from_the_clean_face_eV": {"r²SCAN+rVV10": 0.39, "optB88-vdW": 0.1, "RPBE": 0.19, "signs": "agree"}, "rates": {"about": "By transition-state theory, at kT/h over the highest in free energy of the top and the two sides, with no tunnelling, diffusion or count of equivalent paths. Where two fragments meet, a constant is per site, and is to be multiplied by both coverages. The adsorbate's atoms vibrate harmonically on a rigid slab, with imaginary modes and those under 50 cm⁻¹ raised to that, which understates the entropy of what is loosely bound. They leave out the layer's own vibrations and the entropy of its arrangements.", "°C": [200, 300, 400], "forward": {"rev-vdW-DF2_zero_point_change_to_the_top_eV": -0.01, "rev-vdW-DF2_prefactor_over_the_top_at_300_°C_per_s": "1.4e+12", "log10_rate_constant_per_s": {"rev-vdW-DF2": [10.3, 10.6, 10.8], "r²SCAN+rVV10": [9.9, 10.3, 10.5], "optB88-vdW": [9.8, 10.2, 10.5], "RPBE": [9.5, 9.9, 10.3], "range": [0.8, 0.7, 0.5], "range_without_RPBE": [0.5, 0.4, 0.3]}}, "backward": {"rev-vdW-DF2_zero_point_change_to_the_top_eV": 0.0, "rev-vdW-DF2_prefactor_over_the_top_at_300_°C_per_s": "6.6e+12", "log10_rate_constant_per_s": {"rev-vdW-DF2": [10.7, 11.1, 11.3], "r²SCAN+rVV10": [8.1, 8.9, 9.5], "optB88-vdW": [11.6, 11.8, 12.0], "RPBE": [10.7, 11.1, 11.3], "range": [3.5, 2.9, 2.5], "range_without_RPBE": [3.5, 2.9, 2.5]}}, "from_the_gas": {"about": "Of an ideal gas that is trapped at every collision, and then either leaves or takes this step, on 15 sites a nm².", "collisions_per_site_and_s_at_10_Pa": [8400.0, 7600.0, 7000.0], "log10_chance_per_collision": {"rev-vdW-DF2": [0.0, 0.0, -0.1], "r²SCAN+rVV10": [0.0, -0.1, -0.2], "optB88-vdW": [0.0, 0.0, -0.1], "RPBE": [-6.1, -5.8, -5.6], "range": [6.1, 5.8, 5.5], "range_without_RPBE": [0.0, 0.1, 0.1]}}}, "in_rev-vdW-DF2": {"apart": {"Al(CH3)2Cl*": "Al to 2 Al; Cl to 1 Al", "Al(CH3)2*": "Al to 5 Al", "Cl*": "Cl to 2 Al"}, "along_the_path": {"before": {"eV_against_the_top_on_the_structures_mesh": -0.05, "parting_Al1–Cl10_Å": 2.42, "bonded": "Al to 2 Al; Cl to 1 Al"}, "top": {"eV_against_the_top_on_the_structures_mesh": 0.0, "parting_Al1–Cl10_Å": 3.0, "bonded": "Al to 4 Al; Cl to 1 Al"}, "after": {"eV_against_the_top_on_the_structures_mesh": -0.01, "parting_Al1–Cl10_Å": 3.42, "bonded": "Al to 5 Al; Cl to 1 Al"}}, "at_the_top": {"bonds_to_the_slab_Å": {"Al1–Al(l)": [2.76, 3.06, 3.17, 3.17], "Cl10–Al(l)": [2.24]}, "own_bonds_Å": {"Al1–C2": 1.98, "Al1–C6": 1.99}, "bader_charge_e": -0.64, "bader_charges_e": {"Al1": 1.65, "C2": -0.72, "C6": -0.71, "Cl10": -0.84}, "work_function_eV": {"the_layer_alone": 4.35, "with_it": 4.57}, "wavenumbers_cm-1": "38i 51 58 63 105 111 123 136 150 174 193 260 539 580 601 637 651 708 1156 1162 1383 1388 1388 1395 2916 2922 2990 2992 3001 3008", "structure_Å": "Al1 0.00 0.00 4.65; C2 -1.70 -0.04 5.67; H3 -1.71 -0.95 6.30; H4 -1.73 0.84 6.33; H5 -2.62 -0.04 5.06; C6 1.67 -0.45 5.63; H7 2.60 -0.23 5.09; H8 1.67 0.15 6.55; H9 1.69 -1.51 5.92; Cl10 0.77 2.85 5.23; Al(l) -1.51 2.09 2.80; Al(l) 1.35 2.29 3.14; Al(l) -1.33 -2.19 2.79; Al(l) 0.07 0.13 1.89"}}, "notes": ["On the clean face, the saddle's mode hardly changes the reacting Al–Cl distance, so it's mainly another motion, such as a turn, a slide or an approach to the slab."], "run_times": ["a search for a fragment's layers with the learned potential PET-MAD (114 atoms): 2,377 s on 16 vCPUs (AMD EPYC).", "anneals by molecular dynamics, and relaxations with a learned potential, and not DFT (108 atoms): 143 s on one shared H100.", "relaxations with a learned potential, and not DFT (108 atoms): 1 s on one shared H100.", "rev-vdW-DF2 relaxation of a slab in our DFT code, 2 runs (108 atoms): 69 to 75 s each on 16 vCPUs (AMD EPYC).", "rev-vdW-DF2 single point on a slab in our DFT code, with a search for lower electronic states, 4 runs (108 to 118 atoms): 64 to 701 s each on 16 vCPUs (AMD EPYC, Intel Xeon).", "a search for a fragment's poses with the learned potential PET-MAD (118 atoms): 1,058 s on 16 vCPUs (Intel Xeon).", "a search for a step's saddles with the learned potential PET-MAD (118 atoms): 1,163 s on 16 vCPUs (Intel Xeon).", "rev-vdW-DF2 search for a saddle and its ends in our DFT code, with the learned potential PET-MAD choosing the steps (118 atoms): 1,535 s on 16 vCPUs (Intel Xeon).", "r²SCAN+rVV10 single point on a slab in our DFT code, with a search for lower electronic states, 2 runs (108 to 118 atoms): 146 to 186 s each on 16 vCPUs (AMD EPYC).", "optB88-vdW single point on a slab in our DFT code, with a search for lower electronic states, 2 runs (108 to 118 atoms): 74 to 94 s each on 16 vCPUs (Intel Xeon).", "RPBE single point on a slab in our DFT code, with a search for lower electronic states, 2 runs (108 to 118 atoms): 71 to 95 s each on 16 vCPUs (AMD EPYC, Intel Xeon).", "rev-vdW-DF2 force constants of an adsorbate by finite differences in our DFT code, 2 runs (118 atoms): 575 to 745 s each on 16 vCPUs (AMD EPYC, Intel Xeon)."]}